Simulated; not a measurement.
{"series": "CH3CH(CH3)N*, on the clean faces of conductors", "what_changes": "the face", "about": "These values are gathered from the members' own records, and the series may have further members that aren't given here. A pair of members is compared in the methods that have both. The methods disagree on it if two put it in opposite orders, each by more than any stated margin, and it's otherwise too close to tell if one is within that margin. Signs are counted likewise. A percentage is null where the mean size is within the margin. Agreement between methods doesn't show that they're right.", "quantities": [{"quantity": "the energy of 3 CH4(g) + NH3(g) → CH3CH(CH3)N* + 4 H2(g), in eV", "methods_and_checks": ["Plane-wave PAW DFT. rev-vdW-DF2 made the structures and vibrations, from starts that learned potentials proposed, and r²SCAN+rVV10, optB88-vdW and RPBE are single points on those structures. optB88-vdW is close kin to rev-vdW-DF2, so their agreement shows little, and RPBE has no dispersion, so it binds large fragments too weakly. A star marks what is adsorbed. Each fragment is alone in its cell on a clean face, where a film that grows is crowded and rough. Energies are electronic, with no zero-point energy unless they say so. Against 9 binding energies of H, O and small molecules on Ru, Rh and Ir, derived from measurements, the mean absolute error was 0.33 eV (29% of the mean size) in rev-vdW-DF2, 0.49 (43%) in r²SCAN+rVV10, 0.33 (29%) in optB88-vdW and 0.29 (25%) in RPBE. In rev-vdW-DF2, all of them were too strong. RPBE's error is mostly that of NH₃ and two alkanes, which it binds too weakly or not at all. In rev-vdW-DF2, 7 differences between them of over 0.2 eV (0.61 on average) were 25% off, and 100% had the right sign. So rev-vdW-DF2 missed our pass mark (0.2 eV and 25%, with differences under 50% off and 85% right in sign). Trends between faces are barely tested. No measured case had a halogen, a precursor or a large ligand, or was on Mo or a compound."], "members": [{"member": "CoSi₂(110)", "rev-vdW-DF2": 1.01, "r²SCAN+rVV10": 1.21, "optB88-vdW": 0.88, "RPBE": 2.33}, {"member": "CoSi₂(111)", "rev-vdW-DF2": 2.0, "r²SCAN+rVV10": 2.24, "optB88-vdW": 1.92, "RPBE": 3.28}, {"member": "Cu(111)", "rev-vdW-DF2": 2.38, "r²SCAN+rVV10": 2.46, "optB88-vdW": 2.29, "RPBE": 3.78}, {"member": "Ni(111)", "rev-vdW-DF2": 1.28, "r²SCAN+rVV10": 1.55, "optB88-vdW": 1.21, "RPBE": 2.75}, {"member": "NiAl(100)", "rev-vdW-DF2": 0.91, "r²SCAN+rVV10": 1.22, "optB88-vdW": 0.74, "RPBE": 2.12}, {"member": "NiAl(110)", "rev-vdW-DF2": 1.47, "r²SCAN+rVV10": 1.69, "optB88-vdW": 1.32, "RPBE": 2.86}, {"member": "NiSi(010)", "rev-vdW-DF2": 0.91, "r²SCAN+rVV10": 1.05, "optB88-vdW": 0.8, "RPBE": 2.29}, {"member": "NiSi(111)", "rev-vdW-DF2": 1.06, "r²SCAN+rVV10": 1.24, "optB88-vdW": 0.95, "RPBE": 2.42}, {"member": "NiSi₂(111)", "rev-vdW-DF2": 2.25, "r²SCAN+rVV10": 2.71, "optB88-vdW": 2.1, "RPBE": 3.59}, {"member": "Ni₂Al₃(10-11)", "rev-vdW-DF2": 0.61, "r²SCAN+rVV10": 0.84, "optB88-vdW": 0.47, "RPBE": 1.94}, {"member": "η₂-CuAl(001)", "rev-vdW-DF2": 1.57, "r²SCAN+rVV10": 1.81, "optB88-vdW": 1.42, "RPBE": 2.89}, {"member": "θ-CuAl₂(001)", "rev-vdW-DF2": 0.54, "r²SCAN+rVV10": 0.72, "optB88-vdW": 0.38, "RPBE": 1.78}, {"member": "θ-CuAl₂(101)", "rev-vdW-DF2": 1.13, "r²SCAN+rVV10": 1.42, "optB88-vdW": 0.97, "RPBE": 2.39}], "agreement": {"margin": 0.05, "all methods but RPBE": {"on_each_member's_sign": {"agree": 13, "disagree": 0}, "on_each_pair's_order": {"agree": 72, "disagree": 2, "too_close_to_tell": 4}}, "all methods": {"on_each_member's_sign": {"agree": 13, "disagree": 0}, "on_each_pair's_order": {"agree": 70, "disagree": 2, "too_close_to_tell": 6}}, "r²SCAN+rVV10 against rev-vdW-DF2": {"on_each_member's_sign": {"agree": 13, "disagree": 0}, "on_each_pair's_order": {"agree": 73, "disagree": 1, "too_close_to_tell": 4}, "mean_difference": 0.234, "mean_absolute_difference_as_percent_of_the_mean_size": 17.8, "mean_absolute_difference_in_changes_between_members_as_percent_of_their_mean_size": 14.7}, "optB88-vdW against rev-vdW-DF2": {"on_each_member's_sign": {"agree": 13, "disagree": 0}, "on_each_pair's_order": {"agree": 75, "disagree": 0, "too_close_to_tell": 3}, "mean_difference": -0.128, "mean_absolute_difference_as_percent_of_the_mean_size": 9.8, "mean_absolute_difference_in_changes_between_members_as_percent_of_their_mean_size": 5.6}, "RPBE against rev-vdW-DF2": {"on_each_member's_sign": {"agree": 13, "disagree": 0}, "on_each_pair's_order": {"agree": 73, "disagree": 0, "too_close_to_tell": 5}, "mean_difference": 1.33, "mean_absolute_difference_as_percent_of_the_mean_size": 101.1, "mean_absolute_difference_in_changes_between_members_as_percent_of_their_mean_size": 12.3}}}]}